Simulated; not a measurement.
{"formula": "Zn3BeO4", "space_group": "Pmn2_1", "property": "elastic stiffness", "method": {"name": "r²SCAN, from the stresses under strains of about 1% with the atoms relaxed, at 0 K", "program": "dft", "known_error": "In our tests of r²SCAN on semiconductors and insulators without moments, the bulk modulus was typically 6% from the measured one (167 crystals), and the shear modulus 4%, mostly too high (57)."}, "notes": ["The constants are the independent ones, in Voigt's notation, with x along a and y in the plane of a and b.", "The first three moduli are a polycrystal's, as Hill's means of Reuss's and Voigt's bounds, and they give the sound speeds and the Debye temperature. The hydrostatic bulk modulus is a single crystal's, in the limit of zero pressure. The minimum conductivity is Cahill's estimate of what vibrations alone would carry in the same solid fully disordered, at high temperature, and isn't the crystal's.", "An elastically stable crystal can still have unstable vibrations.", "The remaining notes are on the crystal's structure and ground state.", "The gap of an oxide of Zn, Cd, In or tetravalent Sn in r²SCAN is often half the real one."], "caution": "The crystal's structure or ground state is in some doubt; see the notes after the results.", "values": {"bulk_modulus_GPa": 166, "shear_modulus_GPa": 60.4, "young_modulus_GPa": 162, "poisson_ratio": 0.34, "elastically_stable": true, "elastic_constants_GPa": {"C11": 243, "C12": 129, "C13": 114, "C22": 249, "C23": 115, "C33": 283, "C44": 54.0, "C55": 56.1, "C66": 56.2}, "density_g_per_cm3": 5.41, "hydrostatic_bulk_modulus_GPa": 165, "bulk_modulus_bounds_GPa": [165, 166], "shear_modulus_bounds_GPa": [59.8, 61.1], "universal_anisotropy_index": 0.11, "bulk_over_shear_modulus": 2.74, "young_moduli_along_x_y_z_GPa": [163, 168, 214], "linear_compressibilities_along_x_y_z_per_TPa": [2.17, 2.05, 1.83], "longitudinal_sound_speed_km_per_s": 6.74, "transverse_sound_speed_km_per_s": 3.34, "mean_sound_speed_km_per_s": 3.75, "debye_temperature_K": 513, "minimum_lattice_thermal_conductivity_W_per_m_K": 1.6}, "structure": {"cell": {"a": 6.163, "b": 5.35, "c": 5.011}, "sites": [["Zn", "2a", 0, 0.1536, 0], ["Zn", "4b", 0.2476, 0.3283, 0.4979], ["Be", "2a", 0, 0.8273, 0.4966], ["O", "2a", 0, 0.1199, 0.6066], ["O", "2a", 0, 0.8229, 0.1689], ["O", "4b", 0.2231, 0.6817, 0.6047]], "relaxed_in": "r²SCAN", "starting_structure": "a calculated one from the Alexandria database"}, "ground_state": {"method": "r²SCAN", "program": "dft", "energy_above_hull_meV_per_atom": 23, "magnetic_order": "none"}, "notes_on_the_results": {"notes": ["The remaining notes are on the crystal's structure and ground state.", "Learned potentials relaxed some other structures of this formula and put them higher, and DFT didn't calculate them, so one may still be lower."]}, "run_times": {"this_property": ["r²SCAN relaxation in a fixed cell for the elastic constants, 7 runs (16 atoms, 120 k-points): from 6 s (1 step) to 16 s (5 steps) on 16 vCPUs (AMD EPYC), summing to 1.7 min."]}}